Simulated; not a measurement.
{"step": "Si• + NH₃ → Si–NH₂ + H", "site": "a dangling bond on Si, backed by three C", "place": "0.8 Å into the 4H-SiC from interface 1, the Si face, (0001), of 4H-SiC under SiO₂", "stack": "SiO₂ on the polar faces of 4H-SiC", "series": ["a molecule that passivates one dangling bond and frees an H atom (at H183, a dangling bond on Si, backed by three C) in a stack of SiO₂ on the polar faces of 4H-SiC, by the molecule", "the step X• + NH₃ → X–NH₂ + H (X is the site's own atom), at the dangling bonds in a stack of SiO₂ on the polar faces of 4H-SiC"], "model": "The clean cell has 282 atoms and is 11.1 × 11.1 Å in the plane. It repeats 15 Å of 4H-SiC and 11 Å of amorphous SiO₂, with no vacuum. In the plane the 4H-SiC has r²SCAN's lattice constant (a = 3.078 Å). The film is one small, fully bonded network of about 2.2 g/cm³, which stands in for the glass. Interface 1 has 11 Si–O bonds to the film, with one C adatom on three Si. Interface 2 has eight C–Si and three C–O bonds to the film. The cell is one of 48 networks that were annealed by switching bonds under a model of springs, with eight H atoms on chosen sorts of site. The learned potential PET-MAD relaxed the lowest, and r²SCAN chose among eight for a low energy, a clean gap, a small field in the channel and a usual density. The cell was aged until 47 anneals and pushes with PET-MAD proposed nothing that r²SCAN put 0.01 eV lower. r²SCAN then relaxed its atoms and its period. A real interface has many local structures, and this is only one.", "method": "Plane-wave PAW DFT in our DFT code, with waves that fade out about a cutoff of 510 eV and end at 561, the one k-point (¼, ¼, ¼) and 0.01 eV of Gaussian smearing. A model of springs sketched routes for this step, with its possible partners and the sides from which they meet. PET-MAD and another learned potential followed those, and proposed 3 routes. The meta-GGA r²SCAN took a single point at each one's top, and relaxed the ends of each, with all atoms free in a fixed lattice. It ran a climbing-image nudged elastic band of five inner images on 2 of them, and the one with about the lowest top is given, with a preference for the named bonds and for low ends. The screened hybrid HSE06 then relaxed that route's ends and band again. The values in the double range-separated hybrid HISS and the long-range corrected hybrid LC-ωPBE are single points on HSE06's structures. The values in r²SCAN+rVV10 and the GGA RPBE are single points on r²SCAN's structures. The periodic images of each stage's fitted dipole are removed by this study's own model of layered dielectrics. Every functional's start, top and end were solved with a search for lower electronic states. This is one step at one site of one model, and another mechanism can be lower. The energies have no vibrations, tunnelling or temperature.", "known_errors": "Against 10 measured activation energies of H₂'s reaction with dangling bonds and of the H's loss, with zero-point terms, HSE06 was 0.35 eV off on average (16% of their size). That missed our marks, but beat predicting no change between like cases. The others' mean misses were: HISS 0.36 eV (17%), r²SCAN 0.39 eV (18%). At the Si and Ge of a channel, its barriers counted from H₂ in the gas were on average 0.33 eV too low (21%), and its energies to free an H atom 0.48 eV too high (18%). Some of the measured barriers count from H₂ dissolved in the oxide, which could move that first error by 0.1 eV (6%) either way. Those are all in Si, SiGe, SiC or SiO₂, and no other material's, passivant's or step's energy was checked. In 162 cases drawn at random, a wider search from another seed found a top over 0.1 eV lower in r²SCAN for 11, by up to 1.05 eV (65% of its barrier). In 124 cases, VASP's r²SCAN barrier on the same structures differed by 0.01 eV on average (0.9%). A site alone was relaxed once from the clean stack's structure, with no search for lower forms. ", "notes": ["In HSE06 and r²SCAN the program warned that an end may lie above its minimum, which would make the barrier from it too low.", "In HSE06 the path from the end has to climb at least 0.97 eV out of a well past the top, which is more than its barrier. So no rate is given that way.", "In HSE06 the path passes a well of at least 0.97 eV, so it is more than one step, and only one of its tops was climbed.", "In HSE06 the path dips at least 0.76 eV under its start on that side of the top, so the barrier from that dip is higher.", "In r²SCAN the path from the end has to climb at least 0.88 eV out of a well past the top, which is more than its barrier. So no rate is given that way.", "In r²SCAN the path passes a well of at least 0.88 eV, so it is more than one step, and only one of its tops was climbed.", "In r²SCAN the path dips at least 0.65 eV under its start on that side of the top, so the barrier from that dip is higher."], "conventions": "The reaction energy is the end's less the start's. Each is this route's own local minimum, with the reactants or the products side by side, and their lowest form can lie well under it. Atoms keep their numbers in the clean stack, but for added ones and the site's own H, which follow those, and z runs across the layers. Each near atom is given in one periodic image, so a bond may cross the cell's edge. An IAO charge is an atom's charge in our DFT code's intrinsic atomic orbitals.", "bonds_in_HSE06": {"broken": ["N283–H286"], "formed": ["Si171–N283"]}, "barrier_eV": {"HSE06": 2.17, "HISS": 2.34, "LC-ωPBE": 2.27, "r²SCAN": 2.21, "r²SCAN+rVV10": 2.19, "RPBE": 2.2}, "reverse_barrier_eV": {"HSE06": 0.36, "HISS": 0.46, "LC-ωPBE": 0.49, "r²SCAN": 0.4, "r²SCAN+rVV10": 0.39, "RPBE": 0.28}, "reaction_energy_eV": {"HSE06": 1.81, "HISS": 1.88, "LC-ωPBE": 1.78, "r²SCAN": 1.81, "r²SCAN+rVV10": 1.8, "RPBE": 1.93}, "eV over the neutral dangling bond alone and NH₃ in the gas": {"start": {"HSE06": 0.4, "HISS": 0.31, "LC-ωPBE": 0.37, "r²SCAN": 0.12, "r²SCAN+rVV10": -0.14, "RPBE": 0.92}, "top": {"HSE06": 2.58, "HISS": 2.64, "LC-ωPBE": 2.64, "r²SCAN": 2.34, "r²SCAN+rVV10": 2.05, "RPBE": 3.12}, "end": {"HSE06": 2.21, "HISS": 2.18, "LC-ωPBE": 2.15, "r²SCAN": 1.94, "r²SCAN+rVV10": 1.65, "RPBE": 2.84}}, "agreement_of_the_functionals": {"spread_of_the_barrier": "0.17 eV, or 8% of HSE06's barrier", "all_give_the_reaction_energy_one_sign": true}, "paths": {"HSE06": {"distance_along_it_angstrom": [0.0, 3.81, 7.31, 10.54, 13.35, 17.27, 18.17], "uncorrected_energy_eV": [0.0, 0.21, -0.76, -0.58, 0.22, 2.18, 1.81], "lengths_angstrom": {"Si171–N283": [5.5, 4.13, 3.52, 3.5, 3.11, 1.76, 1.71], "N283–H286": [1.01, 1.01, 1.02, 1.01, 1.01, 1.35, 2.2]}}, "r²SCAN": {"distance_along_it_angstrom": [0.0, 3.73, 7.29, 10.51, 13.82, 17.13, 18.05], "uncorrected_energy_eV": [0.0, 0.23, -0.65, -0.49, 0.6, 2.21, 1.81], "lengths_angstrom": {"Si171–N283": [5.48, 4.1, 3.53, 3.49, 2.84, 1.77, 1.71], "N283–H286": [1.01, 1.01, 1.01, 1.01, 1.0, 1.34, 2.19]}}}, "hydrogen's_vibrations_in_r²SCAN": {"moving_atoms_with_all_others_held": ["H286"], "harmonic_modes_per_cm": {"start": [836, 1241, 3451], "top": ["1350i", 960, 1421], "end": [543, 725, 865]}, "zero_point_energy_to_add_eV": {"barrier": {"H": -0.195, "D": -0.138}, "reverse_barrier": {"H": 0.015, "D": 0.011}, "reaction_energy": {"H": -0.21, "D": -0.149}}}, "electrons_in_HSE06": {"gap of 4H-SiC, eV": 3.13, "start": {"iao_charges": {"N283": -0.85, "H284": 0.29, "H285": 0.28, "H286": 0.29, "Si171": 0.75}, "hirshfeld_spins": {"Si171": 0.56}, "localised orbitals over the valence edge of 4H-SiC": [{"eV": -0.71, "spin": "down", "filling": 1.0, "largest_shares": {"N283": 0.45}}, {"eV": 1.18, "spin": "up", "filling": 1.0, "largest_shares": {"Si171": 0.48, "C153": 0.07}}, {"eV": 3.42, "spin": "down", "filling": 0.0, "largest_shares": {"Si171": 0.36}}]}, "top": {"iao_charges": {"N283": -0.8, "H284": 0.33, "H285": 0.32, "H286": 0.06, "Si171": 1.14}, "hirshfeld_spins": {"N283": 0.18, "H286": 0.18, "Si171": 0.09, "Si173": 0.07}, "localised orbitals over the valence edge of 4H-SiC": [{"eV": 2.65, "spin": "up", "filling": 1.0, "largest_shares": {"H286": 0.31, "N283": 0.14, "C155": 0.05}}]}, "end": {"iao_charges": {"N283": -0.9, "H284": 0.31, "H285": 0.31, "H286": 0.0, "Si171": 1.16}, "hirshfeld_spins": {"H286": 0.34, "C155": 0.12, "Si173": 0.08, "N283": 0.07}, "localised orbitals over the valence edge of 4H-SiC": [{"eV": -0.36, "spin": "down", "filling": 1.0, "largest_shares": {"N283": 0.16, "C153": 0.06, "C160": 0.05, "C155": 0.03}}, {"eV": 0.06, "spin": "up", "filling": 1.0, "largest_shares": {"H286": 0.29, "N283": 0.14, "C155": 0.13, "O241": 0.04}}, {"eV": 2.55, "spin": "down", "filling": 0.0, "largest_shares": {"H286": 0.38, "C155": 0.1}}]}}, "ends_in_HSE06": {"start": [{"atom": "N283", "bonds_angstrom": {"H285": 1.006, "H284": 1.008, "H286": 1.01}, "bond_angles_degrees": [106.2, 107.0, 107.2]}, {"atom": "H284", "bonds_angstrom": {"N283": 1.008}}, {"atom": "H285", "bonds_angstrom": {"N283": 1.006}}, {"atom": "H286", "bonds_angstrom": {"N283": 1.01}}, {"atom": "Si171", "bonds_angstrom": {"C156": 1.887, "C153": 1.894, "C155": 1.899}, "bond_angles_degrees": [109.7, 112.0, 112.5]}], "end": [{"atom": "N283", "bonds_angstrom": {"H285": 1.006, "H284": 1.01, "Si171": 1.709}, "bond_angles_degrees": [109.2, 119.0, 121.2]}, {"atom": "H284", "bonds_angstrom": {"N283": 1.01}}, {"atom": "H285", "bonds_angstrom": {"N283": 1.006}}, {"atom": "H286", "bonds_angstrom": {}}, {"atom": "Si171", "bonds_angstrom": {"N283": 1.709, "C156": 1.879, "C153": 1.889, "C155": 1.943}, "bond_angles_degrees": [99.7, 103.2, 107.4, 109.3, 114.0, 123.4]}]}, "near_atoms_in_HSE06_angstrom": {"start": {"H286": [-2.13, 0.01, 2.93], "N283": [-2.04, 0.1, 3.93], "Si171": [-0.91, -0.14, -1.45], "H284": [-1.06, 0.08, 4.14], "H285": [-2.43, -0.74, 4.33], "O264": [-0.03, -0.41, 1.6], "O241": [0.97, 1.79, 0.3], "Si220": [0.65, 1.07, 1.72], "C155": [0.44, -1.36, -2.0], "Si174": [1.2, 2.02, -1.32], "C156": [-0.48, 1.6, -2.05], "O226": [-0.39, -2.74, 0.29], "Si173": [2.2, -0.9, -1.43], "O257": [2.45, -1.01, 0.2], "Si211": [0.0, -2.03, 1.7], "C161": [2.56, 0.85, -1.95], "Si168": [-0.11, -3.02, -1.32], "O236": [-0.33, 1.94, 2.68], "O225": [-1.7, 3.02, 0.18], "C153": [-2.64, -0.68, -2.02], "Si172": [-1.74, 2.84, -1.46], "O277": [-3.93, 0.74, 0.14], "O281": [-0.87, -2.59, 2.95], "Si140": [0.41, -1.36, -3.9], "Si179": [-3.86, 0.61, -1.49], "Si141": [-0.46, 1.59, -3.92], "Si138": [-2.61, -0.64, -3.93], "Si217": [-0.95, 3.14, 3.58], "O247": [-4.64, -0.74, 3.4], "O221": [-2.37, 2.96, 4.3], "O231": [-1.28, -0.54, 6.48], "Si203": [-4.87, -2.15, 4.18], "O268": [-4.53, 1.45, 4.93], "O270": [-3.74, -2.34, 5.32]}, "top, those over 0.1 Å from the start": {"H286": [0.0, 0.0, 0.0], "N283": [-1.33, 0.11, 0.18], "Si171": [-0.99, -0.14, -1.54], "H284": [-1.54, 1.06, 0.47], "H285": [-1.85, -0.56, 0.73], "O264": [0.34, -0.51, 1.99], "O241": [1.01, 1.86, 0.42], "Si220": [0.82, 1.05, 1.85], "O226": [-0.35, -2.63, 0.34], "Si173": [2.11, -0.91, -1.39], "O257": [2.43, -1.12, 0.23], "Si211": [0.15, -2.11, 1.81], "O236": [-0.26, 1.84, 2.76], "O281": [-0.8, -2.65, 3.0], "Si217": [-0.84, 3.1, 3.61], "O247": [-4.46, -0.73, 3.36], "O221": [-2.24, 2.83, 4.36], "Si203": [-4.73, -2.13, 4.15], "O268": [-4.32, 1.37, 4.91]}, "end, those over 0.1 Å from the start": {"H286": [0.68, -0.09, -0.43], "N283": [-1.41, 0.16, 0.21], "Si171": [-1.01, -0.12, -1.43], "H284": [-1.52, 1.11, 0.53], "H285": [-2.06, -0.43, 0.69], "O264": [0.36, -0.53, 1.93], "Si220": [0.77, 1.04, 1.8], "O257": [2.51, -1.12, 0.21], "Si211": [0.13, -2.12, 1.78], "O236": [-0.31, 1.84, 2.72], "O277": [-4.04, 0.71, 0.12], "O247": [-4.49, -0.72, 3.36], "O221": [-2.27, 2.82, 4.33], "Si203": [-4.75, -2.13, 4.15], "O268": [-4.38, 1.39, 4.91]}}, "other_routes_in_r²SCAN": ["Its top lies 1.40 eV under the given one's, and in it Si220–N283 also forms and Si171–N283 doesn't change as named."], "run_times": ["r²SCAN relaxation in our DFT code (282 atoms): 48 s on 16 vCPUs (AMD EPYC).", "r²SCAN single point with a search for lower states in our DFT code, 5 runs (281 to 285 atoms): 100 to 386 s each on 16 vCPUs (AMD EPYC, AMD EPYC 9755, Intel Xeon).", "sketches of the reaction's routes from a model of springs: 4 s on 2 vCPUs (Intel Xeon).", "searches for saddles and their ends with a learned potential, and not DFT (285 atoms): 112 s on one shared H100.", "r²SCAN single point in our DFT code, 3 runs (285 atoms): 55 to 101 s each on 16 vCPUs (AMD EPYC).", "r²SCAN relaxation of a reaction's end in our DFT code, 9 runs (281 to 285 atoms): 102 to 498 s each on 16 vCPUs (AMD EPYC, Intel Xeon, Intel Xeon 6975P-C, Intel Xeon Platinum 8488C).", "search of the reaction's routes with the learned potential PET-MAD (285 atoms): 1,187 s on 16 vCPUs (AMD EPYC).", "r²SCAN elastic band in our DFT code, 2 runs (285 atoms): 4,937 to 6,863 s each on 16 vCPUs (Intel Xeon).", "HSE06 relaxation in our DFT code (282 atoms): 221 s on 16 vCPUs (AMD EPYC).", "HSE06 single point with a search for lower states in our DFT code, 2 runs (281 to 282 atoms): 29 to 33 s each on one H200.", "HSE06 relaxation of a reaction's end in our DFT code, 2 runs (285 atoms): 20 to 24 s each on one H100.", "HSE06 elastic band in our DFT code (285 atoms): 346 s on one H100.", "HSE06 single point with a search for lower states in our DFT code, 3 runs (285 atoms): 33 to 39 s each on one H100.", "HSE06 relaxation of a reaction's end in our DFT code (281 atoms): 336 s on 16 vCPUs (AMD EPYC).", "HISS single point with a search for lower states in our DFT code, 3 runs (285 atoms): 45 to 50 s each on one H100.", "HISS single point with a search for lower states in our DFT code, 2 runs (281 to 282 atoms): 45 to 53 s each on one H200.", "RPBE single point with a search for lower states in our DFT code, 5 runs (281 to 285 atoms): 92 to 190 s each on 16 vCPUs (AMD EPYC, Intel Xeon, Intel Xeon 6975P-C).", "r²SCAN+rVV10 single point with a search for lower states in our DFT code, 5 runs (281 to 285 atoms): 80 to 355 s each on 16 vCPUs (AMD EPYC, Intel Xeon).", "LC-ωPBE single point with a search for lower states in our DFT code, 3 runs (285 atoms): 67 to 80 s each on one H100.", "LC-ωPBE single point with a search for lower states in our DFT code, 2 runs (281 to 282 atoms): 66 to 68 s each on one H200.", "r²SCAN displacements of hydrogen in our DFT code, 3 runs (285 atoms): 226 to 403 s each on 16 vCPUs (AMD EPYC, AMD EPYC 9R45, Intel Xeon)."]}